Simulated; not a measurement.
{"formula": "ScTiSbO6", "space_group": "P-31c", "property": "point defect", "of": {"defect": "W on Sb's site"}, "method": {"name": "r²SCAN supercell at one k-point, searched from several starting structures in PBEsol, relaxed in VASP, given its energies by single points in our DFT code, corrected for its size, and set against HSE06's band edges", "program": "VASP 6.6.1 for the supercells' structures, with our DFT code for their energies, our DFT code for the band edges and the permittivity, and pydefect 0.10.1 for the correction", "known_error": "Twenty donors' levels were 0.15 eV from measured ones on average, but the seven deeper than 0.1 eV were 0.4 off and the worst 1.4; formation energies were 0.5 eV off for Schottky and Frenkel pairs, nearly all in halides, and a like calculation of neutral oxygen vacancies was 0.8 eV off. All those tests but the oxygen vacancies' had VASP's energies for the supercells, and not our DFT code's. The cells weren't relaxed again in our DFT code, which would usually change the energies only slightly. A capture's relaxation and emission peak are more sensitive to that."}, "notes": ["Charges from +1 to −1 were calculated, in a supercell of 72 atoms whose images lie 10.2 Å apart. There, at one mean-value k-point, away from Γ, VASP relaxed ten defect structures with PBEsol, and then, with r²SCAN, the best at each charge that the defect held. A relaxation stops, often at its first step in the second functional, once it is predicted to gain under 4 meV more in the first or 8 meV in the second, and that gain is counted. One that runs out of steps may have up to 50 meV left. The size correction (after Kumagai and Oba) uses a static permittivity of 27 to 28 by axis.", "Where W has a partly filled d or f shell, its levels are less sure, since r²SCAN misplaces such a shell.", "Spin–orbit coupling is left out, though it is strong in the 5d shell of W, so any level or spin that involves that shell is less sure.", "The remaining notes are on the crystal's structure and ground state.", "In a wide-gap oxide of Ti, V, Nb, Ta, Mo or W, the gap in r²SCAN is typically 0 to 15% below the measured edge of absorption, by our tests."], "caution": "Some of these results are doubtful; see the notes after them.", "structure": {"cell": {"a": 5.103, "c": 9.12}, "sites": [["Sc", "2b", 0, 0, 0], ["Ti", "2c", "1/3", "2/3", 0.25], ["Sb", "2d", "2/3", "1/3", 0.25], ["O", "12i", 0.0025, 0.3497, 0.1334]], "relaxed_in": "r²SCAN", "starting_structure": "a calculated one from the Alexandria database"}, "values": {"host_band_gap_eV": 4.44, "stable_charges": [1, 0, -1], "transition_levels": [{"charges": "+1/0", "above_valence_band_eV": 3.61, "below_conduction_band_eV": 0.83}, {"charges": "0/-1", "above_valence_band_eV": 3.8, "below_conduction_band_eV": 0.63}], "formation_energy_with_fermi_level_at_valence_band_top_eV": {"+1": -3.03, "0": 0.58, "-1": 4.38}, "formation_energy_with_fermi_level_in_mid_gap_eV": -0.81, "growth_for_these_energies": {"favours_the_defect": "most", "chemical_potentials_from_elements_at_0_K_eV": {"W": -3.39, "Sb": -0.62}, "in_equilibrium_with": ["the phases into which the crystal would decompose, in its place", "solid ScSbO₄ from OQMD", "solid WSb₂O₆", "solid Sc₂WO₆ (structure by analogy)"]}, "unpaired_electrons": {"+1": 0, "0": 1, "-1": 0}, "capture_of_a_carrier": {"charge_before": 0, "captures": "hole", "zero_phonon_line_eV": 3.61, "relaxation_energy_eV": 1.05, "mean_phonon_energy_meV": 73, "huang_rhys_factor": null, "classical_barrier_to_nonradiative_capture_eV": null, "emission_peak_if_radiative_eV": 2.56, "emission_width_at_300_K_eV": 0.69}}, "ground_state": {"method": "r²SCAN", "program": "our DFT code", "energy_above_hull_meV_per_atom": 58, "magnetic_order": "none"}, "notes_on_the_results": {"notes": ["Aligned by the mean electrostatic potential, HSE06's valence-band top lies 0.73 eV below r²SCAN's, and its conduction-band bottom 0.53 eV above r²SCAN's, whose gap is 3.17 eV with the supercell's settings. These values leave out spin–orbit coupling, which hardly changes the ground state's gap. Unless it is said below, a deep level stays put while those edges move, so its depth changes by that edge's shift.", "The formation energies and levels are from single points in our DFT code with r²SCAN, at the same k-point, on the structures that VASP relaxed: the perfect cell's and the defect's at charges of +1, 0 and −1. The elements' energies are our DFT code's too, as the chemical potentials are. The structures, the spins, the orbitals that decide which states count and the relaxation that follows a capture are VASP's. So are r²SCAN's own gap and band edges above, and the energy by which the perfect crystal traps a carrier, which therefore compares only roughly with the energies here.", "At a charge of +1, it has 6 O at 1.93 Å, where Sb had 6 O at 1.98 Å. At a charge of 0, with one unpaired electron and 76% of the atoms' spin on one W and one Ti, it has 6 O at 1.92 to 2.01 Å, where Sb had 6 O at 1.98 Å. At a charge of −1, it has 6 O at 1.91 to 2.09 Å, where Sb had 6 O at 1.98 Å.", "These energies put the crystal 58 meV per atom above its competing phases of other formulas, so it is taken as level with them, which narrows the chemical potentials' range or fixes them.", "At a charge of 0 the defect can capture a hole from the valence-band top, which frees 3.61 eV. The atoms then move, by 1.8 amu^½ Å in mass-weighted distance, and give 1.05 eV to phonons, so the emission peaks at 2.56 eV. Of that relaxation, 0.36 eV is the correction for the cell's size, mostly for the ions' polarisation beyond it. The motion and its forces are only those within the cell. By the forces that set off that motion, the phonons' mean energy is 73 meV. That makes the band 0.65 eV wide at half its height in the cold, and 0.69 eV at 300 K. The classical barrier to capture and the Huang–Rhys factor are too sensitive to the small forces that were left on the initial structure to be given. Any error in HSE06's gap passes into these energies. Stiff modes rule the phonons' mean energy, so a Huang–Rhys factor made from it would be a lower bound. This isn't the light of a transition within W's own d or f shells, which wasn't calculated. The hole is taken from its band's edge, though by this method it first traps itself in this crystal, by 0.67 eV, which would lower the zero-phonon line by as much. In our tests in GaN, this method's emission peaks were 0.15 to 0.9 eV too low.", "O₂ is taken as no richer than at 1000 K and 1 bar, and all else is at 0 K. With the Fermi level less than 3.03 eV above the valence-band top, or less than 0.05 eV below the conduction-band bottom, its energy is below zero, so it would form until it had pushed the Fermi level back. No growth is in equilibrium with so unstable a crystal. Its own atoms' chemical potentials are on average 0.06 eV higher than those that are used, and one element's may be many times that, which would shift the formation energies, but not the levels.", "The charge 0 is stable by only 0.10 eV, which is within this method's error, so it may not be stable at all. Each charge's spin was chosen at a k-point that splits degenerate levels, and in PBEsol unless another came close there, so a higher one may be the true one. Only the nearest neighbours are listed, so longer bonds may be left out. In such a compound of Ti, HSE06's gap may be too wide as well as too narrow, and the levels' depths err with it. The edges' error also passes into the formation energies of charged states, and of those with a shallow or localised carrier."]}, "run_times": {"this_property": ["Our DFT code, r²SCAN single point (18 atoms, 48 k-points): 11 s on 4 vCPUs (Intel Xeon).", "Our DFT code, HSE06 single point with band energies (18 atoms, 32 k-points, bands at 1 k-point): 31 s on 16 vCPUs (Intel Xeon).", "Our DFT code, r²SCAN single point with band energies (18 atoms, 144 k-points, bands at 4 k-points): 23 s on 4 vCPUs (Intel Xeon).", "Our DFT code, r²SCAN DFPT Γ-point phonons, permittivity and Born charges with their ground state (18 atoms, 48 k-points, further k-points of its own for the field's response): 26 s on 16 vCPUs (AMD EPYC).", "pydefect, finite-size charge corrections, 11 runs: 1 to 3 s each on 4 vCPUs (AMD EPYC), summing to 24 s.", "Our DFT code, r²SCAN single point, 4 runs (72 atoms, 1 k-point): from 49 s to 1.9 min (both of those: charged cell) on 4 vCPUs (Intel Xeon), summing to 6.0 min.", "Its runs, timed or not, include those on the perfect crystal, and any on an element, but not those behind its hull of competing phases."]}}